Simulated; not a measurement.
{"formula": "Ti6PtAu", "space_group": "Pm-3", "property": "Bader charges", "method": {"name": "r²SCAN, with Bader's analysis of the density", "program": "our DFT code", "known_error": "In our tests on over 100 crystals, our DFT code's and VASP's mean charges of an element differed by 0.01 e in the median, and by about 0.3 e at most, in perchlorates, where our DFT code's match a calculation with all the electrons."}, "notes": ["A Bader charge is not an oxidation state: in a salt it's usually smaller, and in an alloy it also counts how the atoms share the space.", "Our own script averages the atoms' charges, and gives any maximum of the density on a bond between two like atoms of a non-metal or metalloid to those atoms.", "Electrons between the atoms, as in an electride, count as an atom's unless the density has a maximum there.", "The values leave out spin–orbit coupling."], "caution": "The crystal's structure or ground state is in some doubt; see the notes after the results.", "values": {"mean_charges_e": {"Ti": 0.89, "Pt": -2.82, "Au": -2.5}, "mean_basin_volumes_Å3": {"Ti": 12.3, "Pt": 28.0, "Au": 27.4}}, "structure": {"cell": {"a": 5.059}, "sites": [["Ti", "6f", 0.2442, 0, 0.5], ["Pt", "1a", 0, 0, 0], ["Au", "1b", 0.5, 0.5, 0.5]], "relaxed_in": "r²SCAN", "starting_structure": "a calculated one from the Materials Project"}, "ground_state": {"method": "r²SCAN", "program": "our DFT code", "energy_above_hull_meV_per_atom": 2, "magnetic_order": "antiferromagnetic"}, "notes_on_the_results": {"notes": ["The remaining notes are on the crystal's structure and ground state.", "DFT often gives a metal weak moments that the real one lacks, so this one's may not be real."]}, "run_times": {"this_property": ["Our DFT code, r²SCAN single point with Bader charges (16 atoms, 7×7×7 k-mesh, spin-polarised): 40 s on 16 vCPUs (AMD EPYC)."]}}